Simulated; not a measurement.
{"material": "rock-salt MgO, as a (001) film at −1% biaxial strain", "wanted": "its permittivity, soft modes and gap, as a capacitor's dielectric", "series": ["rock-salt MgO, as a (001) film under biaxial strain: the strain changes", "rock-salt MgO, as a (hkl) film at −1% biaxial strain: the film's plane changes"], "method": "Plane-wave PAW DFT in VASP 6.6.1 (a patched build, r10), at 0 K and without spin, in a neutral periodic cell, Mg₈O₈. It has a cutoff of 600 eV, mostly the GW potentials, a correction for Pulay stress, and 32 k-points, moved a quarter of a step off Γ. The learned potential PET-MAD searched for distortions from 33 shaken starts, and PBEsol relaxed its lowest minimum. Each functional relaxed the atoms and the lattice itself, and went on downhill wherever a vibration at Γ was unstable, alone or with a strain, whose stiffness was taken from the learned potential. So only distortions with this cell's period were tried. The film is a bulk cell with no surfaces, which can stretch and shear out of its plane. Its strain is counted from the stress-free cell's lattice in the same functional, made cubic at its own volume, and is positive in tension. Force constants are by central differences: along all 45 directions in PBEsol, and along the soft and polar ones (3 in r²SCAN+rVV10 and 3 in the LDA) in the others, with PBEsol's between the rest. Optical permittivities and Born charges are by perturbation theory, which VASP doesn't have for meta-GGAs. So each permittivity that is labelled r²SCAN+rVV10 has that functional's structure and forces, but PBEsol's optical part and Born charges on that structure. For fields of 1 MV/cm, the atoms are relaxed at fixed strain under the field's forces on their zero-field Born charges, with the symmetry that the field leaves. Gaps are on a finer mesh through Γ. A hybrid's is for the r²SCAN+rVV10 structure, as PBEsol's gap there plus the hybrid's change from it on a coarse mesh. The dielectric-dependent hybrid is PBE0 with its share of exact exchange set to 1 over PBEsol's mean optical permittivity there.", "definitions": "Permittivities are relative and at fixed strain, for one domain with classical ions at 0 K, and have no part from moving walls, hopping defects or carriers. a, b and c are the conventional axes of the ideal rock-salt structure, as this cell deforms them. Where it shears them, values along a, b and c are along the three perpendicular directions that lie nearest to them. A mean is a third of the trace. A numerical range is for every force constant being 0.1 eV/Å² stiffer or softer, and a permittivity is given as over a value where a direction that carries a dipole is too flat to resolve. The permittivity between two fields is the change in electric displacement over the change in field, each applied to the relaxed cell. An axis's soft mode is the lowest transverse vibration that gives at least a tenth of the ions' permittivity along it, or else the one that gives most. Where several give about a tenth, a slight change in the forces can change which that is. Even with no strain, a film's plane can split equal vibrations, and so their share. A negative frequency is an imaginary one. A polar distortion is one that allows a polarisation which the ions on their ideal sites wouldn't, and may be only a dopant's off-centring. Shifts are from the nearest ideal sites, less the anions' mean shift. Their polarisation has no part from the electrons, and includes that of the atoms that move around a dopant or vacancy, which isn't ferroelectricity. Space groups hold within 0.012 Å, and coordinations are Hoppe's effective ones. A cell's framework is the bonds of the cations on Mg's sites, up to 1.3 times each one's mean length. The cell counts as its phase while it keeps most of the ideal framework's bonds, gains few others, and keeps roughly its shape, so it may be tilted, distorted, or rebuilt around a dopant.", "known_errors": ["Against measurements, where the first method is judged by marks that were set beforehand. In these checks alone, a cell with any polar distortion counts as having a 1/ε of 0, since none of the measured crystals is ferroelectric.", "1/ε of rock-salt oxides at room temperature, in r²SCAN+rVV10, PBEsol and the LDA: 4 values are off by a mean 20%, 32% and 29%, or with signs −18%, −32% and −27% (mark 20%). That passes.", "1/ε between undoped oxides or their axes, in r²SCAN+rVV10, PBEsol and the LDA: 20 changes are off by 23%, 24% and 26% of their mean size (mark 50%); the sign is right in 20, 20 and 20 of 20 (mark 80%). That passes. Scored again afterwards, with each polar cell's own permittivity: 20 changes are off by 24%, 26% and 26% of their mean size; the sign is right in 20, 19 and 20 of 20.", "Anatase's soft mode under strain, with no measurement on strained rutile, in r²SCAN+rVV10, PBEsol and the LDA: 3 changes are off by 113%, 121% and 62% of their mean size (mark 50%); the sign is right in 3, 3 and 3 of 3 (mark 100%). That misses.", "The permittivity in a field has no check against measurements for such oxides.", "Undoped oxides' soft modes at room temperature, in r²SCAN+rVV10, PBEsol and the LDA: 11 values are off by a mean 17%, 27% and 15%, or with signs −14%, −27% and −9% (mark 15%). That misses.", "Lattice constants from rutile to RuO₂, IrO₂ and SnO₂, in r²SCAN+rVV10, PBEsol and the LDA: 6 changes are off by 10%, 17% and 16% of their mean size (mark 20%); the sign is right in 6, 6 and 6 of 6 (mark 100%). That passes.", "Undoped oxides' lattice constants at room temperature, in r²SCAN+rVV10, PBEsol and the LDA: 12 values are off by a mean 0.2%, 0.3% and 1.2%, or with signs −0.2%, −0.3% and −1.2% (mark 0.5%). That passes.", "Undoped oxides' optical permittivity, which for the first method is PBEsol's on its structure, in r²SCAN+rVV10, PBEsol and the LDA: 7 values are off by a mean 15%, 16% and 15%, or with signs 15%, 16% and 15% (mark 10%). That misses.", "Undoped oxides' gaps, mostly optical ones, in HSE06, the dielectric-dependent hybrid, r²SCAN+rVV10, PBEsol and the LDA: 18 values are off by a mean 8%, 6%, 29%, 42% and 40%, or with signs −2.6%, 3.0%, −29%, −42% and −40% (mark 10%); 11 changes are off by 38%, 20%, 38%, 48% and 43% of their mean size (mark 50%); the sign is right in 10, 11, 10, 9 and 10 of 11 (mark 80%). That passes.", "Measured films of about Mg₁₃Be₃O₁₆ have a permittivity of 18 (Lee and others), nearly twice MgO's, which this method misses: r²SCAN+rVV10 gives about 9.6, against MgO's 9.5.", "A finer k-mesh moved a soft mode's force constant by up to 0.1 eV/Å² in rutile, anatase and SrTiO₃, which is about 3% of a permittivity of 100, and 30% of one of 1,000. Equivalent axes can differ by as much. Four cases were repeated whole on finer meshes, which moved their gaps by under 1%.", "In the first 63 repeats in Quantum ESPRESSO, with other potentials, PBEsol's 1/ε differed by a median 3%. Soft crystals differed more: KTaO₃'s permittivity was about 330 here and 2,500 there, and BaO's 109 and 75.", "The learned potential slightly favours polar forms. Of the first 135 cells that were searched again from another seed, two ended lower, by 1 and 4 meV per formula unit. "], "static_permittivity_normal_to_the_film": {"r²SCAN+rVV10": 10.4, "PBEsol": 11.2, "LDA": 10.4}, "static_permittivity_along_a_b_c": {"r²SCAN+rVV10": [8.52, 8.52, 10.4], "PBEsol": [9.08, 9.08, 11.2], "LDA": [8.5, 8.5, 10.4]}, "mean_static_permittivity": {"r²SCAN+rVV10": 9.14, "PBEsol": 9.79, "LDA": 9.13}, "optical_permittivity_along_a_b_c": {"PBEsol on the r²SCAN+rVV10 structure": [3.12, 3.12, 3.16], "PBEsol": [3.14, 3.14, 3.18], "LDA": [3.08, 3.08, 3.12]}, "normal to the film": {"static_permittivity's_numerical_range": {"r²SCAN+rVV10": [10.3, 10.5], "PBEsol": [11.1, 11.3], "LDA": [10.3, 10.5]}, "permittivity_between_fields_of_±1_MV_per_cm": {"r²SCAN+rVV10": 10.3, "PBEsol": 11.2, "LDA": 10.4}, "polarisation_gained_in_each_field_uC_per_cm2": {"r²SCAN+rVV10": [0.83, 0.83], "PBEsol": [0.91, 0.91], "LDA": [0.83, 0.83]}, "energy_stored_in_each_field_J_per_cm3": {"r²SCAN+rVV10": [0.41, 0.41], "PBEsol": [0.45, 0.45], "LDA": [0.41, 0.41]}}, "soft_mode_along_a_b_c_per_cm": {"r²SCAN+rVV10": [446, 446, 388], "PBEsol": [423, 423, 366], "LDA": [447, 447, 389]}, "its_share_of_the_ions'_permittivity": {"r²SCAN+rVV10": [1.0, 1.0, 1.0], "PBEsol": [1.0, 1.0, 1.0], "LDA": [1.0, 1.0, 1.0]}, "the_cell's_lowest_and_highest_optical_vibration_per_cm": {"PBEsol": [272, 570]}, "gap_eV": {"r²SCAN+rVV10": 5.87, "PBEsol": 4.76, "LDA": 5.17, "HSE06": 6.79, "dielectric-dependent hybrid": 8.25}, "dielectric-dependent_hybrid's_share_of_exact_exchange": 0.319, "space_group": {"r²SCAN+rVV10": "I4/mmm", "PBEsol": "I4/mmm", "LDA": "I4/mmm"}, "a_b_c_A": {"r²SCAN+rVV10": [4.145, 4.145, 4.212], "PBEsol": [4.168, 4.168, 4.237], "LDA": [4.12, 4.12, 4.186]}, "angles_deg": {"r²SCAN+rVV10": [90.0, 90.0, 90.0], "PBEsol": [90.0, 90.0, 90.0], "LDA": [90.0, 90.0, 90.0]}, "volume_per_formula_unit_A3": {"r²SCAN+rVV10": 18.09, "PBEsol": 18.41, "LDA": 17.77}, "mean_polar_shift_of_Mg_along_a_b_c_A": {"r²SCAN+rVV10": [0.0, 0.0, 0.0], "PBEsol": [0.0, 0.0, 0.0], "LDA": [0.0, 0.0, 0.0]}, "as_a_film": {"normal_along_a_b_c": [0.0, 0.0, 1.0], "mean_stress_in_the_plane_GPa": {"r²SCAN+rVV10": -3.9, "PBEsol": -3.6, "LDA": -4.0}, "energy_over_the_stress-free_cell_meV_per_formula_unit": {"r²SCAN+rVV10": 4.3, "PBEsol": 4.1, "LDA": 4.3}}, "what_explains_them_in_r²SCAN+rVV10": {"by_element": {"Mg": {"mean_bond_A": 2.083, "shortest_bond_A": 2.073, "coordination": 6.0, "largest_shift_A": 0.0, "mean_PBEsol_born_charge_along_a_b_c_e": [1.95, 1.95, 1.97]}, "O": {"largest_shift_A": 0.0, "mean_PBEsol_born_charge_along_a_b_c_e": [-1.95, -1.95, -1.97]}}, "framework's_bonds": {"ideal": 48, "lost": 0, "new": 0}, "valence_edge": {"over_the_mean_potential_at_the_oxygen_cores_eV": 121.33, "elements'_shares": {"O": 0.98}}, "conduction_edge": {"over_the_mean_potential_at_the_oxygen_cores_eV": 127.2, "elements'_shares": {"O": 0.51, "Mg": 0.49}}}, "changes": {"from": "rock-salt MgO, as a (001) film at 0% biaxial strain", "1000 over the static permittivity normal to the film": {"r²SCAN+rVV10": -9.6, "PBEsol": -9.9, "LDA": -9.9, "methods_agree_on_the_sign": "yes"}, "1000 over the mean static permittivity": {"r²SCAN+rVV10": 3.6, "PBEsol": 3.1, "LDA": 3.3, "methods_agree_on_the_sign": "yes"}, "the permittivity between fields of ±1 MV/cm normal to the film": {"r²SCAN+rVV10": 0.89, "PBEsol": 1.1, "LDA": 0.97, "methods_agree_on_the_sign": "yes"}, "the gap, in eV": {"r²SCAN+rVV10": 0.12, "PBEsol": 0.11, "LDA": 0.12, "HSE06": 0.13, "dielectric-dependent hybrid": 0.14, "methods_agree_on_the_sign": "yes"}}, "r²SCAN+rVV10_structure": {"cell_A": [[4.145, 0.0, 4.212], [0.0, 4.145, 4.212], [0.0, -4.145, 4.212]], "fractional_positions": {"Mg": "0.0000 0.0000 0.5000; 0.0000 0.0000 0.0000; 0.0000 0.5000 0.0000; 0.5000 0.0000 0.0000; 0.5000 0.0000 0.5000; 0.0000 0.5000 0.5000; 0.5000 0.5000 0.0000; 0.5000 0.5000 0.5000", "O": "0.0000 0.2500 0.2500; 0.5000 0.2500 0.7500; 0.0000 0.2500 0.7500; 0.5000 0.7500 0.2500; 0.0000 0.7500 0.7500; 0.5000 0.2500 0.2500; 0.0000 0.7500 0.2500; 0.5000 0.7500 0.7500"}}, "run_times": ["a search with the learned potential PET-MAD, 2 runs (16 atoms): 24 to 26 s each on 16 vCPUs (AMD EPYC, Intel Xeon).", "PBEsol relaxation in VASP, 4 runs (16 atoms): 27 to 72 s each on 16 vCPUs (AMD EPYC, Intel Xeon).", "PBEsol forces on displaced atoms in VASP, 2 runs (16 atoms): 86 to 155 s each on 16 vCPUs (AMD EPYC, Intel Xeon).", "r²SCAN+rVV10 relaxation in VASP, 2 runs (16 atoms): 264 to 439 s each on 16 vCPUs (AMD EPYC, Intel Xeon).", "PBEsol permittivity and Born charges by perturbation theory in VASP, 3 runs (16 atoms): 111 to 419 s each on 16 vCPUs (AMD EPYC, Intel Xeon).", "r²SCAN+rVV10 forces on displaced atoms in VASP, 3 runs (16 atoms): 313 to 593 s each on 16 vCPUs (AMD EPYC).", "r²SCAN+rVV10 relaxation under constant forces in VASP (16 atoms): 365 s on 16 vCPUs (AMD EPYC).", "r²SCAN+rVV10 levels on a fine mesh in VASP (16 atoms): 77 s on 16 vCPUs (AMD EPYC).", "PBEsol relaxation under constant forces in VASP (16 atoms): 58 s on 16 vCPUs (AMD EPYC).", "PBEsol levels on a fine mesh in VASP, 3 runs (16 atoms): 34 to 54 s each on 16 vCPUs (AMD EPYC, Intel Xeon).", "LDA relaxation in VASP, 2 runs (16 atoms): 36 to 70 s each on 16 vCPUs (AMD EPYC, Intel Xeon).", "LDA forces on displaced atoms in VASP, 2 runs (16 atoms): 42 to 75 s each on 16 vCPUs (AMD EPYC).", "LDA permittivity and Born charges by perturbation theory in VASP (16 atoms): 124 s on 16 vCPUs (AMD EPYC).", "LDA relaxation under constant forces in VASP (16 atoms): 40 s on 16 vCPUs (Intel Xeon).", "LDA levels on a fine mesh in VASP (16 atoms): 47 s on 16 vCPUs (AMD EPYC).", "HSE06 single point in VASP, 2 runs (16 atoms): 140 to 142 s each on 32 vCPUs (AMD EPYC).", "dielectric-dependent hybrid single point in VASP (16 atoms): 81 s on 32 vCPUs (AMD EPYC)."]}